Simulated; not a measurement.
{"formula": "PtAl", "space_group": "C2/m", "property": "electric field gradients and quadrupole couplings", "method": {"name": "r²SCAN", "program": "dft", "known_error": "These runs use's own PAW data, which differ from the ground state's."}, "notes": ["The gradients are for atoms at rest. Vzz is the tensor's principal value of largest size. A coupling is the size of eQVzz/h, for the isotope's tabulated quadrupole moment Q (Stone, IAEA, INDC(NDS)-0833, 2021).", "Spin–orbit coupling is left out, which can move the gradients at and beside Pt. In our tests it moved some heavy elements' by next to nothing, and Bi's in Bi₂Se₃ by over half.", "We haven't compared a gradient at Pt with measurement, so the known error doesn't cover it."], "caution": "Some of these results are doubtful; see the notes after them.", "values": {"sites": {"Pt": {"Vzz_1e21_V_per_m2": -11.6, "asymmetry": 0.98}, "Al": {"Vzz_1e21_V_per_m2": -1.36, "asymmetry": 0.11, "isotope": "27Al", "quadrupole_coupling_size_MHz": 4.83, "highest_NQR_line_MHz": 1.45}}}, "structure": {"cell": {"a": 8.997, "b": 3.188, "c": 4.242, "beta": 106.14}, "sites": [["Pt", "4i", 0.1171, 0, 0.3058], ["Al", "4i", 0.3808, 0, 0.1834]], "relaxed_in": "r²SCAN", "starting_structure": "a calculated one from the Alexandria database"}, "ground_state": {"method": "r²SCAN", "program": "dft", "energy_above_hull_meV_per_atom": 76, "magnetic_order": "none"}, "notes_on_the_results": {"notes": ["By Löwdin's projections in the DFT code, Pt's d orbitals hold 9.07 electrons, and dxy + dx²−y² − (dxz + dyz)/2 − dz² is +0.06, with z along the axis of Vzz. These counts move charge from anions to cations, so they compare only between sites with like neighbours, and to about 0.03 electron. A positive imbalance makes Vzz more positive, but uneven p orbitals, which aren't counted, often outweigh it.", "The gradient at Pt is what is left of large parts that cancel.", "At Al, a coarser mesh of k-points may change the gradient by up to a quarter, or by 0.04 × 10²¹ V/m² where it is small.", "Where the asymmetry is near 1, Vzz's sign and axis say little.", "The remaining notes are on the crystal's structure and ground state.", "The crystal lies 76 meV per atom above another structure of this formula, one from the Materials Project in space group P2_13."]}, "run_times": {"this_property": ["r²SCAN single point with electric field gradients (4 atoms, 19,110 k-points): 2.6 min on 16 vCPUs (Intel Xeon).", "r²SCAN single point with electric field gradients on a coarser k-mesh as a check (4 atoms, 7,776 k-points): 84 s on 4 vCPUs (Intel Xeon).", "r²SCAN single point (4 atoms, 3,920 k-points): 13 s on 16 vCPUs (Intel Xeon).", "Together these used 51 vCPU-minutes."]}}